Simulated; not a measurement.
{"series": "added HCl (3/4 for each (1×1) cell), on bare (100) faces of the class: group IV", "what_changes": "the material, and with it the slab's cell and thickness", "about": "These values are gathered from the members' own records, and the series may have further members that aren't given here. A pair of members is compared in the methods that have both. The methods disagree on it if two put it in opposite orders, each by more than any stated margin, and it's otherwise too close to tell if one is within that margin. Signs are counted likewise. A percentage is null where the mean size is within the margin. Agreement between methods doesn't show that they're right.", "quantities": [{"quantity": "the mean energy of HCl(g) → HCl(surface, split or whole), in eV", "methods_and_checks": ["r²SCAN+rVV10, on the lowest structures that a search on learned potentials and DFT's relaxations found. A mean or a change counts from the starting surface. RPBE, rev-vdW-DF2 and HSE06 are single points on the r²SCAN+rVV10 structures and lattice, and of those only rev-vdW-DF2 has dispersion. The cell keeps the untreated lattice, so a modified layer can be strained. Energies have no zero-point, thermal or spin–orbit terms, and none is a barrier. Against measurements, r²SCAN+rVV10 overbound atoms on metals by a mean 12% of their bonds (28% for halogens), where RPBE erred by 5%, and its shifts of levels were off by 38%. Both missed our marks. No binding energy was checked on a semiconductor."], "members": [{"member": "bare Ge(100), with buckled dimers (p(2×2)), at 4.7 per nm²", "note": "Back bonds broken in the cell: 2. Added atoms that lie beneath a neighbour: 0. Atoms other than H, N, O, S and halogens that lie over 1.2 Å from the starting places that they best match: 2 Ge (up to 1.6 Å). Still whole: 0 of the 6 HCl.", "r²SCAN+rVV10": -1.5, "RPBE": -0.81, "rev-vdW-DF2": -1.2, "HSE06": -1.24}, {"member": "bare Si(100), with buckled dimers (p(2×2)), at 5.1 per nm²", "note": "Back bonds broken in the cell: 3. Added atoms that lie beneath a neighbour: 0. Atoms other than H, N, O, S and halogens that lie over 1.2 Å from the starting places that they best match: 1 Si (up to 4.9 Å; 1 lifted by over 1.5 Å, and at most 2.6). Still whole: 0 of the 6 HCl. New bonds among the surface's own atoms: 1 Si–Si.", "r²SCAN+rVV10": -2.32, "RPBE": -1.76, "rev-vdW-DF2": -2.11, "HSE06": -2.12}, {"member": "bare Si₀.₅Ge₀.₅(100), with buckled dimers (p(2×2)), at 4.9 per nm²", "note": "Back bonds broken in the cell: 5. Added atoms that lie beneath a neighbour: 0. Atoms other than H, N, O, S and halogens that lie over 1.2 Å from the starting places that they best match: 1 Ge (up to 4.1 Å) and 1 Si (up to 3.0 Å; 1 lifted by over 1.5 Å, and at most 2.7). Still whole: 0 of the 6 HCl. New bonds among the surface's own atoms: 2 Ge–Ge and 1 Ge–Si.", "r²SCAN+rVV10": -2.04, "RPBE": -1.38, "rev-vdW-DF2": -1.75, "HSE06": -1.81}, {"member": "bare diamond(100), with symmetric dimers (2×1), at 11.9 per nm²", "note": "The added atoms lie on the surface, and break none of its back bonds. Still whole: 4 of the 12 HCl.", "r²SCAN+rVV10": -2.28, "RPBE": -1.59, "rev-vdW-DF2": -2.14, "HSE06": -2.04}], "agreement": {"margin": 0.03, "all methods": {"on_each_member's_sign": {"agree": 4, "disagree": 0}, "on_each_pair's_order": {"agree": 5, "disagree": 0, "too_close_to_tell": 1}}, "RPBE against r²SCAN+rVV10": {"on_each_member's_sign": {"agree": 4, "disagree": 0}, "on_each_pair's_order": {"agree": 6, "disagree": 0}, "mean_difference": 0.65, "mean_absolute_difference_as_percent_of_the_mean_size": 31.9, "mean_absolute_difference_in_changes_between_members_as_percent_of_their_mean_size": 15.6}, "rev-vdW-DF2 against r²SCAN+rVV10": {"on_each_member's_sign": {"agree": 4, "disagree": 0}, "on_each_pair's_order": {"agree": 5, "disagree": 0, "too_close_to_tell": 1}, "mean_difference": 0.235, "mean_absolute_difference_as_percent_of_the_mean_size": 11.5, "mean_absolute_difference_in_changes_between_members_as_percent_of_their_mean_size": 20.7}, "HSE06 against r²SCAN+rVV10": {"on_each_member's_sign": {"agree": 4, "disagree": 0}, "on_each_pair's_order": {"agree": 6, "disagree": 0}, "mean_difference": 0.232, "mean_absolute_difference_as_percent_of_the_mean_size": 11.4, "mean_absolute_difference_in_changes_between_members_as_percent_of_their_mean_size": 7.0}}}, {"quantity": "the rise of the vacuum level over the slab's inside, in eV", "methods_and_checks": [{"for": ["bare Ge(100), with buckled dimers (p(2×2)), at 4.7 per nm²", "bare Si(100), with buckled dimers (p(2×2)), at 5.1 per nm²", "bare Si₀.₅Ge₀.₅(100), with buckled dimers (p(2×2)), at 4.9 per nm²"], "about": "r²SCAN+rVV10, on the lowest structures that a search on learned potentials and DFT's relaxations found. A mean or a change counts from the starting surface. RPBE, rev-vdW-DF2 and HSE06 are single points on the r²SCAN+rVV10 structures and lattice, and of those only rev-vdW-DF2 has dispersion. The cell keeps the untreated lattice, so a modified layer can be strained. Energies have no zero-point, thermal or spin–orbit terms, and none is a barrier. Against measurements, r²SCAN+rVV10 overbound atoms on metals by a mean 12% of their bonds (28% for halogens), where RPBE erred by 5%, and its shifts of levels were off by 38%. Both missed our marks. No binding energy was checked on a semiconductor. A rebuilt layer's shift of levels depends on the structure that its search ended in, which all the methods share. In 76 such layers a second search moved it by a mean 22% (0.24 eV) in r²SCAN+rVV10, and by up to 2 eV, with a change of sign. It moved 78 plain overlayers' shifts by a mean 4%, and seven of those by 0.05 to 0.5 eV."}, {"for": ["bare diamond(100), with symmetric dimers (2×1), at 11.9 per nm²"], "about": "r²SCAN+rVV10, on the lowest structures that a search on learned potentials and DFT's relaxations found. A mean or a change counts from the starting surface. RPBE, rev-vdW-DF2 and HSE06 are single points on the r²SCAN+rVV10 structures and lattice, and of those only rev-vdW-DF2 has dispersion. The cell keeps the untreated lattice, so a modified layer can be strained. Energies have no zero-point, thermal or spin–orbit terms, and none is a barrier. Against measurements, r²SCAN+rVV10 overbound atoms on metals by a mean 12% of their bonds (28% for halogens), where RPBE erred by 5%, and its shifts of levels were off by 38%. Both missed our marks. No binding energy was checked on a semiconductor."}], "members": [{"member": "bare Ge(100), with buckled dimers (p(2×2)), at 4.7 per nm²", "r²SCAN+rVV10": 0.99, "RPBE": 1.06, "rev-vdW-DF2": 1.06, "HSE06": 1.11}, {"member": "bare Si(100), with buckled dimers (p(2×2)), at 5.1 per nm²", "r²SCAN+rVV10": 0.33, "RPBE": 0.39, "rev-vdW-DF2": 0.39, "HSE06": 0.4}, {"member": "bare Si₀.₅Ge₀.₅(100), with buckled dimers (p(2×2)), at 4.9 per nm²", "r²SCAN+rVV10": 0.29, "RPBE": 0.39, "rev-vdW-DF2": 0.39, "HSE06": 0.38}, {"member": "bare diamond(100), with symmetric dimers (2×1), at 11.9 per nm²", "r²SCAN+rVV10": 0.26, "RPBE": 0.2, "rev-vdW-DF2": 0.07, "HSE06": 0.24}], "agreement": {"margin": 0.03, "all methods": {"on_each_member's_sign": {"agree": 4, "disagree": 0}, "on_each_pair's_order": {"agree": 4, "disagree": 0, "too_close_to_tell": 2}}, "RPBE against r²SCAN+rVV10": {"on_each_member's_sign": {"agree": 4, "disagree": 0}, "on_each_pair's_order": {"agree": 4, "disagree": 0, "too_close_to_tell": 2}, "mean_difference": 0.0425, "mean_absolute_difference_as_percent_of_the_mean_size": 15.5, "mean_absolute_difference_in_changes_between_members_as_percent_of_their_mean_size": 22.0}, "rev-vdW-DF2 against r²SCAN+rVV10": {"on_each_member's_sign": {"agree": 4, "disagree": 0}, "on_each_pair's_order": {"agree": 4, "disagree": 0, "too_close_to_tell": 2}, "mean_difference": 0.01, "mean_absolute_difference_as_percent_of_the_mean_size": 22.5, "mean_absolute_difference_in_changes_between_members_as_percent_of_their_mean_size": 39.5}, "HSE06 against r²SCAN+rVV10": {"on_each_member's_sign": {"agree": 4, "disagree": 0}, "on_each_pair's_order": {"agree": 4, "disagree": 0, "too_close_to_tell": 2}, "mean_difference": 0.065, "mean_absolute_difference_as_percent_of_the_mean_size": 16.0, "mean_absolute_difference_in_changes_between_members_as_percent_of_their_mean_size": 19.7}}}]}